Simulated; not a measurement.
{"fragment": "CH3C(C)CH", "formula": "C4H4", "face": "Mo₃Si(110)", "about": "Part of a network of reactions for the thermal atomic layer deposition of Mo3Si on itself. The slab was cut from the crystal at rev-vdW-DF2's lattice (a = 4.891 Å), and is 6.7 Å thick, with its lowest 44% of atoms held and Si outermost. In rev-vdW-DF2 it had the lowest surface energy of 15 endings of 5 low-index faces that aren't polar, each in its smallest cell, at chemical potentials midway between those of the film's equilibria with its two neighbouring solids. In rev-vdW-DF2's tests of this slab with Cl, CO and an adatom, a finer k-mesh than the energies' moved an energy of adsorption by up to 0.008 eV (0.5%), a wider cell (where the site was the same) by 0.005 eV (0.3%), and more held layers by 0.05 eV (3.1%), where the percentages are of those energies' mean size.", "method": "Plane-wave PAW DFT. rev-vdW-DF2 made the structures and vibrations, from starts that learned potentials proposed, and r²SCAN+rVV10, optB88-vdW and RPBE are single points on those structures. optB88-vdW is close kin to rev-vdW-DF2, so their agreement shows little, and RPBE has no dispersion, so it binds large fragments too weakly. A star marks what is adsorbed. Each fragment is alone in its cell on a clean face, where a film that grows is crowded and rough. Energies are electronic, with no zero-point energy unless they say so. The slab is Mo48Si24, with its lowest 32 atoms held, in a cell of 1.35 nm² by 22.5 Å, with a dipole correction. Its k-mesh is 2×2 shifted for structures and 3×3 shifted for energies, which are extrapolated from a Gaussian smearing of 0.2 eV. Each energy had a search for lower electronic states. rev-vdW-DF2's also tested for a magnet, and the other methods have spin only where it found one. Free molecules and solids were relaxed in rev-vdW-DF2 too, in cells and meshes of their own, and each method has one cutoff for them and the slab. Atoms count as bonded within 1.22 times the sum of their covalent radii plus 0.1 Å, and hollows of different stacking aren't told apart. Wavenumbers are with the slab held still, so by the reduced mass the stretch of a bond to one of its atoms is too low, by up to about half where that atom is much the lighter.", "search": "The learned potential PET-MAD relaxed 112 starts, which were made by docking it at random sites. It then tried 64 changes to the lowest. Another learned potential relaxed 144 more starts. DFT relaxed 3 of the proposed structures.", "known_errors": ["Against 9 binding energies of H, O and small molecules on Ru, Rh and Ir, derived from measurements, the mean absolute error was 0.33 eV (29% of the mean size) in rev-vdW-DF2, 0.49 (43%) in r²SCAN+rVV10, 0.33 (29%) in optB88-vdW and 0.29 (25%) in RPBE. In rev-vdW-DF2, all of them were too strong. RPBE's error is mostly that of NH₃ and two alkanes, which it binds too weakly or not at all. In rev-vdW-DF2, 7 differences between them of over 0.2 eV (0.61 on average) were 25% off, and 100% had the right sign. So rev-vdW-DF2 missed our pass mark (0.2 eV and 25%, with differences under 50% off and 85% right in sign). Trends between faces are barely tested. No measured case had a halogen, a precursor or a large ligand, or was on Mo or a compound.", "A random 75 early fragments were searched again, about three times as hard and from another seed. In rev-vdW-DF2 that found a state over 0.1 eV lower (3% of a mean formation energy) in 6 of them, by at most 0.8 eV. The larger ones among them had had about 50 to 65 starts on PET-MAD, where later ones have 112."], "first_starts_that_became_something_else_on_PET-MAD": {"cyclo[C(CH3)CCH]*": 10}, "formation_energy_eV": {"reaction": "4 CH4(g) → CH3C(C)CH* + 6 H2(g)", "rev-vdW-DF2": 3.56, "r²SCAN+rVV10": 4.1, "optB88-vdW": 3.58, "RPBE": 4.84, "range": "1.28 eV, 32% of their mean size (0.54 eV without RPBE)", "signs": "agree"}, "in_rev-vdW-DF2": {"bonded": "C to 2 Mo and 1 Si; C to 1 Mo; C to 1 Mo and 1 Si", "bonds_to_the_slab_Å": {"C1–Si(s)": [1.86], "C1–Mo(s)": [2.08, 2.33], "C2–Mo(s)": [2.4], "C3–Si(s)": [1.86], "C3–Mo(s)": [2.39]}, "own_bonds_Å": {"C1–C2": 1.43, "C2–C3": 1.41, "C3–H4": 1.09, "C2–C5": 1.5, "C5–H6": 1.1, "C5–H7": 1.1, "C5–H8": 1.1}, "bader_charge_e": -1.96, "bader_charges_e": {"C1": -1.18, "C2": -0.05, "C3": -0.86, "H4": 0.05, "C5": 0.04, "H6": 0.01, "H7": 0.01, "H8": 0.02}, "work_function_eV": {"clean": 4.7, "with_it": 4.43}, "d_band_centre_of_the_bonded_atoms_when_clean_eV": -0.28, "largest_move_of_a_slab_atom_Å": 0.18, "wavenumbers_cm-1": "123 172 188 265 314 339 442 520 568 682 788 916 991 1005 1104 1306 1342 1351 1423 1430 2933 2995 3025 3043", "poses_and_their_eV_above_it_on_the_structures_mesh": [["C to 2 Mo and 1 Si; C to 1 Mo; C to 1 Mo and 1 Si", 0.0], ["C to 3 Mo and 1 Si; C to 1 Mo; C to 1 Mo and 1 Si", 0.22], ["C to 2 Mo and 1 Si; C to 1 Mo; C to 1 Mo and 1 Si", 0.29]], "structure_Å": "C1 0.00 0.00 0.94; C2 0.37 1.10 1.77; C3 1.56 1.75 1.40; H4 1.87 2.67 1.92; C5 -0.46 1.53 2.95; H6 -0.28 2.58 3.22; H7 -1.53 1.39 2.76; H8 -0.20 0.90 3.82; Mo(s) 0.88 -1.14 -0.57; Mo(s) 0.10 1.84 -0.49; Si(s) -1.60 -0.37 0.06; Si(s) 2.62 1.01 0.06"}, "run_times": ["a search for a fragment's poses with the learned potential PET-MAD (80 atoms): 503 s on 16 vCPUs (Intel Xeon).", "relaxations with a learned potential, and not DFT (80 atoms): 11 s on one shared H100.", "rev-vdW-DF2 relaxation of a slab, 4 runs (72 to 80 atoms): 31 to 168 s each on 16 vCPUs (AMD EPYC, Intel Xeon).", "rev-vdW-DF2 single point on a slab, with a search for lower electronic states, 3 runs (72 to 80 atoms): 19 to 777 s each on 16 vCPUs (AMD EPYC, Intel Xeon).", "r²SCAN+rVV10 single point on a slab, with a search for lower electronic states, 2 runs (72 to 80 atoms): 95 to 129 s each on 16 vCPUs (AMD EPYC).", "optB88-vdW single point on a slab, with a search for lower electronic states, 2 runs (72 to 80 atoms): 30 to 61 s each on 16 vCPUs (AMD EPYC, Intel Xeon).", "RPBE single point on a slab, with a search for lower electronic states, 2 runs (72 to 80 atoms): 39 to 147 s each on 16 vCPUs (AMD EPYC, Intel Xeon).", "rev-vdW-DF2 force constants of an adsorbate by finite differences in the DFT code, 2 runs (80 atoms): 304 to 341 s each on 16 vCPUs (AMD EPYC)."]}